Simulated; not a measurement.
{"formula": "Tl2ScGaCl6", "space_group": "R-3", "property": "effective masses", "method": {"name": "r²SCAN+rVV10 without spin–orbit coupling or phonons, as the bare bands' conductivity masses, averaged over each edge's carriers at 300 K", "program": "The DFT code and BoltzTraP2 26.3.1", "known_error": "In our tests against HSE06 with spin–orbit coupling, r²SCAN's mean masses were 8% off for the electrons of 12 semiconductors and 13% off for the holes of nine, which were mostly too light."}, "notes": ["A carrier's mass is the harmonic mean over directions.", "The distance to the next band is the least at one k-point, among the states within 0.1 eV of the edge.", "Spin–orbit coupling on its heavy atoms can change the masses markedly.", "Coordinates of k are in the reciprocal axes of the conventional cell.", "The remaining notes are on the crystal's structure and ground state.", "The gap of a halide in r²SCAN+rVV10 is typically 25 to 35% too narrow, by our tests."], "structure": {"cell": {"a": 7.674, "c": 16.379}, "sites": [["Tl", "6c", 0, 0, 0.2501], ["Sc", "3a", 0, 0, 0], ["Ga", "3b", 0, 0, 0.5], ["Cl", "18f", 0.0448, 0.4351, 0.7539]], "relaxed_in": "r²SCAN+rVV10", "starting_structure": "a calculated one from the Alexandria database"}, "values": {"electron_mass_mₑ": 1.2, "electron_masses_by_direction_mₑ": {"in the ab plane": 1.4, "along c": 0.95}, "electron_density_of_states_mass_mₑ": 1.1, "effective_density_of_conduction_states_at_300_K_per_cm3": 3e+19, "conduction_bottom_at": "zone-boundary point k = (0, 0, 1.5)", "distance_to_the_next_conduction_band_eV": 0.26, "hole_mass_mₑ": 1.3, "hole_masses_by_direction_mₑ": {"in the ab plane": 1.2, "along c": 1.6}, "hole_density_of_states_mass_mₑ": 2.6, "effective_density_of_valence_states_at_300_K_per_cm3": 1e+20, "valence_top_at": "zone-boundary point k = (0.5, 0, 0.5)", "distance_to_the_next_valence_band_eV": 0.85}, "ground_state": {"method": "r²SCAN+rVV10", "program": "dft", "energy_above_hull_meV_per_atom": 62, "magnetic_order": "none"}, "notes_on_the_results": {"notes": ["The remaining notes are on the crystal's structure and ground state.", "The crystal's relaxation began in space group R3 with 10 atoms in the primitive cell, and ended within 0.03 Å of the higher symmetry of space group R-3."]}, "run_times": {"this_property": ["r²SCAN+rVV10 single point with band energies (10 atoms, 50 k-points, bands at 40 k-points): 12 s on 4 vCPUs (Intel Xeon).", "r²SCAN+rVV10 single point with band energies, 4 runs (10 atoms, 50 k-points): from 12 s (bands at 213 k-points) to 17 s (bands at 320 k-points) on 16 vCPUs (Intel Xeon), summing to 60 s.", "BoltzTraP2, band interpolation and Boltzmann transport (10 atoms, 4 bands, 501 irreducible k-points): 4 s on 4 vCPUs (AMD EPYC).", "Together these used 17 vCPU-minutes."]}}